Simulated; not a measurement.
{"property": "core-level binding energies and their shifts (XPS)", "surface": "bare amorphous InGaZnO₄", "species": "RuO4 (ruthenium tetroxide), adsorbed whole. Its Ru is bonded to 2 O of the surface; 1 of its O is bonded to 1 In of the surface; 1 of its O is bonded to 1 Zn of the surface; 1 of its O is bonded to 1 Ga of the surface.", "structure_from": "r²SCAN+rVV10 in our DFT code relaxed it, after a search with a learned potential. It's the lowest structure found in which the adsorbate stays whole, and its reactions, which may lead lower, weren't searched for. In that functional it lies at -1.30 eV from the clean slab and the free adsorbate.", "series": ["Core levels after adsorption of compounds of Ru on bare amorphous InGaZnO₄, changing the ligands"], "slab": "The slab was cut from a glass that the learned potential PET-MAD-S 1.6 quenched from the melt, and that r²SCAN+rVV10 relaxed to zero stress. Its lower part is held, and carries three split water molecules. That potential placed the water, and annealed the slab, and r²SCAN+rVV10 then chose among several forms. Here its cell has 55 O, 12 Zn, 12 In, 12 Ga, 6 H and Ru in all, on 1.16 nm², which makes 0.86 of the added species per nm². This is one patch of 1.2 nm² of one glass, whose sites differ from each other and from other patches'.", "definition": "A binding energy is the energy that takes one electron out of that atom's core shell, with the other electrons relaxed and the nuclei held, as in the main line of an X-ray photoelectron spectrum (XPS). It counts from the clean face's vacuum level, with the substrate's own lines held where they are on the clean face, as spectra are aligned in practice. A measured spectrum counts from the sample's Fermi level, and so lies several eV lower, so it's the distances between the lines here, the substrate's included, that compare with one. A shift is this line less the other, so that a positive one is a higher binding energy. Its initial-state part is the change in the depth of the shell's Kohn–Sham level without a hole, and its final-state part is the rest, which is negative where the hole is better screened. Satellites, multiplets and vibrations are left out.", "method": "Plane-wave PAW DFT in VASP 6.6.1, in r²SCAN, HSE06 and PBEsol, all on that one structure, with a cutoff of 450 eV, real-space projectors, Gaussian smearing of 0.05 eV, the Γ point, and the Coulomb kernel cut off across the vacuum. The PAW files are O, Zn, In_d, Ga_d, H and Ru. Each energy is the difference of two self-consistent total energies, with and without the hole (ΔSCF). The hole is spherical and has no spin, and the rest of the core is frozen. The runs have no spin. The electron leaves the slab. Our own classical correction turns the thin slab, with a hole in every cell, into a thick solid with one hole. It treats the hole as a charge in a layered dielectric (after Komsa and Pasquarello, Phys. Rev. Lett. 110, 095505, 2013), whose permittivity is the slab's own answer to a field in r²SCAN. With a hole the bands' fillings are held, with few or no empty bands, so VASP's warnings of too few bands and of their order are expected. The energy is minimised until a step gains under 3 meV, or for at most 16 steps (twice, if those still gain over 30), in PBEsol from the ground state's orbitals, and then in each other functional from the last one's. That aims at the state which grows out of the ground state, though where the hole pulls an empty level down, electrons can drift into it. Charges are Bader's, from critic2, and count the hole's own. They're only a rough guide to a shift, since a hole makes its atom's basin swell, and the border between two atoms of one element moves easily. So a species' gain of Bader electrons overstates what the hole draws from the slab, most of all where its atom is bonded to the surface. A bond here is a distance within about 0.4 Å of the sum of two covalent radii.", "scale": "The calculation gives only differences, so each functional is made to match one measured line of each element, which no shift depends on: Ru 3d5/2 at 280 eV from the Fermi level in ruthenium (as given by the X-Ray Data Booklet), with HSE06 made to match r²SCAN on RuCp2 gas instead; O 1s at 539.9 eV in H2O gas (as given by Ozaki et al., 2016); Zn 2p3/2 at 1021.8 eV from the Fermi level in zinc (as given by the X-Ray Data Booklet), with HSE06 made to match r²SCAN on ZnMe2 gas instead; In 3d5/2 at 443.9 eV from the Fermi level in indium (as given by the X-Ray Data Booklet), with HSE06 made to match r²SCAN on InMe3 gas instead; Ga 2p3/2 at 1116.4 eV from the Fermi level in gallium (as given by the X-Ray Data Booklet), with HSE06 made to match r²SCAN on GaMe3 gas instead. ", "known_errors": "Our lab check was on OH, water and small molecules on oxides, half of them on TiO₂. r²SCAN missed 14 measured shifts between two lines of one element in one sample by 0.30 eV on average, or 11% of their mean size (HSE06 by 0.31 eV and PBEsol by 0.29 eV), and by 1.1 at most, and had the right sign in 14 of the 14 of 0.2 eV or more. It missed 4 distances between lines of unlike elements by 0.34 eV on average, or 0.16% (HSE06 by 0.26 eV and PBEsol by 0.53 eV), and by 0.5 at most. That met our own marks. It had no case like this one, with such a species on this sort of substrate, so these values' errors may be larger. A transition metal's own line in a compound is less sure: r²SCAN missed 6 measured shifts of Ti, Cr, Fe and Co between gases by 0.45 eV on average, or 18% (HSE06 by 0.30 eV). The scale of Ru, Zn, In and Ga is set in a metallic crystal, and carries over to other materials less well. On such scales r²SCAN's binding energies of gases were off from measurements by -0.1 to +0.1 eV for Sn, -1.2 to -0.3 eV for Ti, -1.1 to -0.3 eV for Cr, +0.3 to +0.4 eV for Fe and +0.2 to +0.9 eV for Co (at most 0.3%), and no other element was tested. A distance between such a line and another element's has that error too, and shifts between like compounds should be surer. On the molecules by which we chose the PAW files, r²SCAN's shifts differed on average from those of all-electron PySCF, whose whole core relaxes, by 0.34 eV for Ru (5%; 3 molecules; 0.07 eV in the final-state part alone), 0.03 eV for O (2%; 8 molecules; 0.05 eV in the final-state part alone), 0.14 eV for Zn (6%; 3 molecules; 0.29 eV in the final-state part alone), 0.04 eV for In (2%; 3 molecules; 0.08 eV in the final-state part alone) and 0.04 eV for Ga (2%; 4 molecules; 0.29 eV in the final-state part alone). In tests on a few insulators and semiconductors, a line moved by 0.03 eV on average and 0.16 at most with the holes twice as far apart, at the same coverage (21 holes, in PBEsol); by 0.03 eV on average and 0.10 at most with a thicker slab (9 holes, in PBEsol); by 0.01 eV on average and 0.08 at most with a finer k-mesh (15 holes, in PBEsol); by 0.03 eV on average and 0.13 at most with a cutoff of 600 eV and exact projectors (9 holes, in r²SCAN). Between our thin slabs of one compound, the distance of the substrate's own lines from each other varies by up to about 0.4 eV (0.7 in SrTiO₃). No shift of a surface species from a free molecule was checked against measurements, and such a one also has the error of the face's vacuum level. The lines are for this coverage, and include the field of the species in the other cells. In three PBEsol tests outside metals, a quarter of the coverage moved a line by 0.14 to 0.37 eV, or 14 to 27% of the species' change to the vacuum level. A line also depends on its structure: bonds 0.02 Å shorter moved one molecule's Hf 4f by 0.22 eV.", "not_calculated": "The lines of 1 further sort of atom in or beside the species.", "substrate": {"about": "Its own lines are of a hole on one atom near the clean slab's middle, which is only 5 Å under its outermost atoms, moved by their initial-state shifts to the mean of that element's atoms there.", "binding_energy_eV": {"In 3d5/2": {"r²SCAN": 450.38, "HSE06": 450.5, "PBEsol": 450.19}, "Ga 2p3/2": {"r²SCAN": 1123.01, "HSE06": 1123.15, "PBEsol": 1122.76}, "Zn 2p3/2": {"r²SCAN": 1027.16, "HSE06": 1027.3, "PBEsol": 1027.0}, "O 1s": {"r²SCAN": 536.04, "HSE06": 536.05, "PBEsol": 536.09}}, "standard_deviation_of_those_atoms'_levels_in_r²SCAN_eV": {"In": 0.25, "Ga": 0.2, "Zn": 0.23, "O": 0.27}, "electronic_permittivity_in_the_slab's_middle_in_r²SCAN": 4.3, "change_of_the_vacuum_level_from_the_clean_face's_in_r²SCAN_eV": -0.15}, "lines": [{"line": "Ru 3d5/2", "atom": "Ru1", "which_is": "Ru in RuO4, bonded to 4 O, and to 2 O of the surface", "atoms_like_it_with_itself": 1, "bond_lengths_ang": {"O": [1.67, 1.75, 1.75, 1.79], "surface O": [2.09, 2.42]}, "height_over_the_clean_face's_outermost_heavy_atom_ang": 0.4, "rerun": "So r²SCAN and HSE06 were run again from r²SCAN's own ground state, which stops sooner, with less of that transfer, and those are the values here. Where a transfer is real, the first value may be the better one. PBEsol's correction for the images takes the new dipole too. At first r²SCAN gave 292.75 eV.", "doubt": "Its energy was slow to settle, probably as electrons drifted into a level that the hole pulls down. So every functional's value may include some or all of that transfer, and a measured line may be split, or lie higher. The functionals differ by over 1 eV, which is far more than usual.", "binding_energy_eV": {"r²SCAN": 292.99, "HSE06": 293.95, "PBEsol": 292.13}, "shifts": [{"from": "free RuO4's Ru bonded to 4 O", "eV": {"r²SCAN": -2.66, "HSE06": -2.27, "PBEsol": -2.72}, "initial-state_part_in_r²SCAN_eV": 0.56, "final-state_part_in_r²SCAN_eV": -3.22}], "in_r²SCAN": {"bader_charge_without_and_with_the_hole_e": [2.25, 1.7], "species'_gain_of_bader_electrons_with_the_hole": 0.84, "correction_for_the_hole's_images_already_included_eV": 2.5}}, {"line": "O 1s", "atom": "O2", "which_is": "O in RuO4, bonded to Ru, and to In of the surface", "atoms_like_it_with_itself": 1, "bond_lengths_ang": {"Ru": [1.79], "surface In": [2.23]}, "height_over_the_clean_face's_outermost_heavy_atom_ang": 0.0, "rerun": "So r²SCAN and HSE06 were run again from r²SCAN's own ground state, which stops sooner, with less of that transfer, and those are the values here. Where a transfer is real, the first value may be the better one. PBEsol's correction for the images takes the new dipole too. At first r²SCAN gave 536.21 eV.", "doubt": "Its energy was slow to settle, probably as electrons drifted into a level that the hole pulls down. So every functional's value may include some or all of that transfer, and a measured line may be split, or lie higher. ", "binding_energy_eV": {"r²SCAN": 536.36, "HSE06": 536.67, "PBEsol": 536.39}, "shifts": [{"from": "the substrate's own line", "eV": {"r²SCAN": 0.32, "HSE06": 0.62, "PBEsol": 0.3}, "initial-state_part_in_r²SCAN_eV": 1.44, "final-state_part_in_r²SCAN_eV": -1.12}, {"from": "free RuO4's O bonded to Ru", "eV": {"r²SCAN": -2.95, "HSE06": -2.71, "PBEsol": -3.02}, "initial-state_part_in_r²SCAN_eV": -0.58, "final-state_part_in_r²SCAN_eV": -2.37}], "in_r²SCAN": {"bader_charge_without_and_with_the_hole_e": [-0.77, -0.6], "species'_gain_of_bader_electrons_with_the_hole": 0.58, "correction_for_the_hole's_images_already_included_eV": 2.62}}, {"line": "O 1s", "atom": "O3", "which_is": "O in RuO4, bonded to Ru, and to Ga of the surface", "atoms_like_it_with_itself": 1, "bond_lengths_ang": {"Ru": [1.75], "surface Ga": [2.24]}, "height_over_the_clean_face's_outermost_heavy_atom_ang": 0.0, "doubt": "Its energy was slow to settle, probably as electrons drifted into a level that the hole pulls down. So every functional's value may include some or all of that transfer, and a measured line may be split, or lie higher. ", "binding_energy_eV": {"r²SCAN": 536.36, "HSE06": 536.8, "PBEsol": 536.45}, "shifts": [{"from": "the substrate's own line", "eV": {"r²SCAN": 0.32, "HSE06": 0.76, "PBEsol": 0.36}, "initial-state_part_in_r²SCAN_eV": 1.81, "final-state_part_in_r²SCAN_eV": -1.49}, {"from": "free RuO4's O bonded to Ru", "eV": {"r²SCAN": -2.95, "HSE06": -2.57, "PBEsol": -2.96}, "initial-state_part_in_r²SCAN_eV": -0.22, "final-state_part_in_r²SCAN_eV": -2.73}], "in_r²SCAN": {"bader_charge_without_and_with_the_hole_e": [-0.67, -0.55], "species'_gain_of_bader_electrons_with_the_hole": 0.63, "correction_for_the_hole's_images_already_included_eV": 2.55}}, {"line": "O 1s", "atom": "O4", "which_is": "O in RuO4, bonded to Ru, and to Zn of the surface", "atoms_like_it_with_itself": 1, "bond_lengths_ang": {"Ru": [1.75], "surface Zn": [2.03]}, "height_over_the_clean_face's_outermost_heavy_atom_ang": 0.3, "rerun": "So r²SCAN and HSE06 were run again from r²SCAN's own ground state, which stops sooner, with less of that transfer, and those are the values here. Where a transfer is real, the first value may be the better one. PBEsol's correction for the images takes the new dipole too. At first r²SCAN gave 536.65 eV.", "doubt": "Its energy was slow to settle, probably as electrons drifted into a level that the hole pulls down. So every functional's value may include some or all of that transfer, and a measured line may be split, or lie higher. ", "binding_energy_eV": {"r²SCAN": 536.84, "HSE06": 537.11, "PBEsol": 536.83}, "shifts": [{"from": "the substrate's own line", "eV": {"r²SCAN": 0.8, "HSE06": 1.06, "PBEsol": 0.74}, "initial-state_part_in_r²SCAN_eV": 2.09, "final-state_part_in_r²SCAN_eV": -1.29}, {"from": "free RuO4's O bonded to Ru", "eV": {"r²SCAN": -2.48, "HSE06": -2.27, "PBEsol": -2.59}, "initial-state_part_in_r²SCAN_eV": 0.06, "final-state_part_in_r²SCAN_eV": -2.54}], "in_r²SCAN": {"bader_charge_without_and_with_the_hole_e": [-0.69, -0.55], "species'_gain_of_bader_electrons_with_the_hole": 0.64, "correction_for_the_hole's_images_already_included_eV": 2.6}}, {"line": "O 1s", "atom": "O5", "which_is": "O in RuO4, bonded to Ru", "atoms_like_it_with_itself": 1, "bond_lengths_ang": {"Ru": [1.67]}, "height_over_the_clean_face's_outermost_heavy_atom_ang": 2.1, "rerun": "So r²SCAN and HSE06 were run again from r²SCAN's own ground state, which stops sooner, with less of that transfer, and those are the values here. Where a transfer is real, the first value may be the better one. PBEsol's correction for the images takes the new dipole too. At first r²SCAN gave 536.94 eV.", "doubt": "Its energy was slow to settle, probably as electrons drifted into a level that the hole pulls down. So every functional's value may include some or all of that transfer, and a measured line may be split, or lie higher. ", "binding_energy_eV": {"r²SCAN": 537.17, "HSE06": 537.59, "PBEsol": 537.12}, "shifts": [{"from": "the substrate's own line", "eV": {"r²SCAN": 1.14, "HSE06": 1.54, "PBEsol": 1.03}, "initial-state_part_in_r²SCAN_eV": 2.63, "final-state_part_in_r²SCAN_eV": -1.49}, {"from": "free RuO4's O bonded to Ru", "eV": {"r²SCAN": -2.15, "HSE06": -1.8, "PBEsol": -2.31}, "initial-state_part_in_r²SCAN_eV": 0.6, "final-state_part_in_r²SCAN_eV": -2.75}], "in_r²SCAN": {"bader_charge_without_and_with_the_hole_e": [-0.47, -0.36], "species'_gain_of_bader_electrons_with_the_hole": 0.69, "correction_for_the_hole's_images_already_included_eV": 2.56}}, {"line": "Zn 2p3/2", "atom": "Zn6", "which_is": "surface Zn bonded to 3 O, and to O of the species", "atoms_like_it_with_itself": 1, "bond_lengths_ang": {"O": [1.91, 1.96, 1.97], "species O": [2.03]}, "height_over_the_clean_face's_outermost_heavy_atom_ang": -1.7, "binding_energy_eV": {"r²SCAN": 1027.74, "HSE06": 1027.93, "PBEsol": 1027.56}, "shifts": [{"from": "the substrate's own line", "eV": {"r²SCAN": 0.58, "HSE06": 0.63, "PBEsol": 0.57}, "initial-state_part_in_r²SCAN_eV": 0.73, "final-state_part_in_r²SCAN_eV": -0.15}], "in_r²SCAN": {"bader_charge_without_and_with_the_hole_e": [1.31, 1.89], "correction_for_the_hole's_images_already_included_eV": 2.56}}, {"line": "In 3d5/2", "atom": "In7", "which_is": "surface In bonded to 4 O, and to O of the species", "atoms_like_it_with_itself": 1, "bond_lengths_ang": {"O": [1.97, 2.07, 2.12, 2.31], "species O": [2.23]}, "height_over_the_clean_face's_outermost_heavy_atom_ang": -1.2, "binding_energy_eV": {"r²SCAN": 450.58, "HSE06": 450.73, "PBEsol": 450.41}, "shifts": [{"from": "the substrate's own line", "eV": {"r²SCAN": 0.2, "HSE06": 0.22, "PBEsol": 0.21}, "initial-state_part_in_r²SCAN_eV": 0.14, "final-state_part_in_r²SCAN_eV": 0.06}], "in_r²SCAN": {"bader_charge_without_and_with_the_hole_e": [1.88, 2.33], "correction_for_the_hole's_images_already_included_eV": 2.6}}, {"line": "Ga 2p3/2", "atom": "Ga8", "which_is": "surface Ga bonded to 4 O, and to O of the species", "atoms_like_it_with_itself": 1, "bond_lengths_ang": {"O": [1.82, 1.87, 1.91, 1.93], "species O": [2.24]}, "height_over_the_clean_face's_outermost_heavy_atom_ang": -2.2, "binding_energy_eV": {"r²SCAN": 1123.59, "HSE06": 1123.8, "PBEsol": 1123.32}, "shifts": [{"from": "the substrate's own line", "eV": {"r²SCAN": 0.57, "HSE06": 0.65, "PBEsol": 0.56}, "initial-state_part_in_r²SCAN_eV": 0.37, "final-state_part_in_r²SCAN_eV": 0.2}], "in_r²SCAN": {"bader_charge_without_and_with_the_hole_e": [1.94, 2.33], "correction_for_the_hole's_images_already_included_eV": 2.53}}, {"line": "O 1s", "atom": "O9", "which_is": "surface O bonded to Ga, Zn and In, and to Ru of the species", "atoms_like_it_with_itself": 1, "bond_lengths_ang": {"Ga": [1.91], "Zn": [1.97], "In": [2.16], "species Ru": [2.42]}, "height_over_the_clean_face's_outermost_heavy_atom_ang": -2.0, "binding_energy_eV": {"r²SCAN": 536.21, "HSE06": 536.29, "PBEsol": 536.3}, "shifts": [{"from": "the substrate's own line", "eV": {"r²SCAN": 0.18, "HSE06": 0.24, "PBEsol": 0.22}, "initial-state_part_in_r²SCAN_eV": 0.37, "final-state_part_in_r²SCAN_eV": -0.19}], "in_r²SCAN": {"bader_charge_without_and_with_the_hole_e": [-1.25, -0.81], "correction_for_the_hole's_images_already_included_eV": 2.55}}], "agreement_of_the_functionals": {"shifts_whose_sign_they_agree_on": 13, "shifts_whose_sign_they_disagree_on": 0, "their_mean_span": "0.29 eV, or 22% of the shifts' mean size"}, "clean_face's_top_atoms'_binding_energies_in_r²SCAN_eV": ["Ga bonded to 4 O, 2.5 Å deep: 1122.68", "Ga bonded to 4 O, 1.2 Å deep: 1123.17", "Zn bonded to 3 O, 3.0 Å deep: 1027.48", "Zn bonded to 3 O, 1.9 Å deep: 1028.13", "O bonded to Ga and In, 0.0 Å deep: 535.19", "In bonded to 4 O, 1.1 Å deep: 450.23", "O bonded to 2 Ga and Zn, 3.1 Å deep: 536.43", "O bonded to Zn and 2 Ga, 0.9 Å deep: 537.14", "O bonded to Ga, Zn and In, 2.0 Å deep: 536.06", "O bonded to Ga, Zn and In, 2.1 Å deep: 536.50", "O bonded to 3 Ga, 2.8 Å deep: 535.98", "O bonded to 3 Ga, 1.5 Å deep: 537.15", "O bonded to 2 Ga, 0.4 Å deep: 535.70"], "structure": {"about": "In Å, with z along the outward normal. The atoms with lines are numbered, and the rest of the species and the slab's nearest atoms follow.", "cell_ang": [[10.829, 0.0, 0.0], [0.318, 10.751, 0.0], [0.0, 0.0, 24.0]], "atoms": ["Ru1 0.00 0.00 0.00", "O2 1.60 -0.66 -0.42", "O3 -1.34 1.05 -0.40", "O4 -0.79 -1.55 -0.17", "O5 0.14 0.25 1.65", "Zn6 -0.91 -2.01 -2.15", "In7 2.77 0.81 -1.63", "Ga8 -1.67 1.27 -2.61", "O9 -0.38 -0.13 -2.38", "O -3.42 0.81 -2.78", "O -1.09 3.01 -2.25", "O -2.76 -2.14 -2.61", "O -1.04 1.25 -4.44", "O 0.43 -3.24 -2.89", "O 4.67 1.27 -1.34", "O 2.39 -0.59 -3.11", "O 1.09 1.67 -0.64", "In 0.65 -0.07 -4.28", "O 2.12 2.56 -2.98", "Ga -3.23 -3.88 -2.28", "Ga 0.74 3.00 -1.86", "Ga -0.14 -3.64 -4.65", "Ga 5.56 1.19 -2.88", "Zn 2.41 -2.43 -2.80", "Ga -1.33 2.86 -5.32", "O -0.03 -1.85 -5.25", "In 7.27 -0.86 -4.13", "O -1.88 -4.90 -3.27", "O -2.86 3.59 -4.61", "O 5.22 -0.39 -3.87"]}, "run_times": ["the ground state of a slab in VASP, in PBEsol and then r²SCAN and then HSE06, with its answer to a field (98 atoms): 1,056 s on 16 vCPUs (AMD EPYC).", "a core hole of a slab in VASP, in PBEsol and then r²SCAN and then HSE06, 9 runs (98 atoms): 964 to 2,585 s each on 16 vCPUs (AMD EPYC, Intel Xeon).", "a core hole of a slab in VASP, in r²SCAN and then HSE06, 4 runs (98 atoms): 1,272 to 2,690 s each on 16 vCPUs (AMD EPYC)."]}